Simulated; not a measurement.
{"formula": "CaPtP", "space_group": "Pmc2_1", "property": "plasma frequency and Fermi velocity", "method": {"name": "r²SCAN", "program": "The DFT code and BoltzTraP2 26.3.1", "known_error": "In our tests on 28 metals, its plasma frequencies missed the measured ones by 13% in the median and were mostly too high, most of all in the magnets Fe and FeSn, at 1.7 and 2.6 times the measured."}, "notes": ["BoltzTraP2 interpolated the bands from 400 irreducible k-points. The sums over the Fermi surface are at 300 K, without spin–orbit coupling. The plasma frequency is Drude's, unscreened. All electrons are taken to have one mean free path λ, which isn't calculated. Correlations that make electrons heavier are left out."], "caution": "Some of these results are doubtful; see the notes after them.", "structure": {"cell": {"a": 4.354, "b": 8.323, "c": 6.533}, "sites": [["Ca", "2a", 0, 0.0871, 0], ["Ca", "2a", 0, 0.373, 0.4347], ["Pt", "2b", 0.5, 0.1576, 0.6853], ["Pt", "2b", 0.5, 0.3319, 0.0661], ["P", "2b", 0.5, 0.1163, 0.3169], ["P", "2b", 0.5, 0.4283, 0.7393]], "relaxed_in": "r²SCAN", "starting_structure": "a calculated one from the Materials Project"}, "values": {"plasma_frequency_eV": 0.5, "rms_fermi_velocity_1e5_m_per_s": 1.97, "resistivity_times_mean_free_path_1e-16_ohm_m2": 402, "lowest_plasma_frequency_eV": 0.39, "highest_plasma_frequency_eV": 0.56, "resistivity_times_mean_free_path_along_best_axis_1e-16_ohm_m2": 327, "resistivity_times_mean_free_path_along_worst_axis_1e-16_ohm_m2": 660}, "ground_state": {"method": "r²SCAN", "program": "dft", "energy_above_hull_meV_per_atom": 0, "magnetic_order": "none"}, "notes_on_the_results": {"notes": ["The plasma frequency is 0.56 eV along a, 0.54 along b and 0.39 along c, with a root mean square of 0.50.", "The resistivity times λ is 327 × 10⁻¹⁶ Ω m² along a, 346 along b and 660 along c, with a harmonic mean of 402.", "In this method it has few carriers, whose number rests on a slight overlap of the bands, so these figures are only rough.", "The remaining notes are on the crystal's structure and ground state.", "The ground state's bands, in r²SCAN, touch or overlap only slightly, and that functional can close a real gap."]}, "run_times": {"this_property": ["r²SCAN single point with band energies, 5 runs (12 atoms, 200 k-points): from 14 s (bands at 69 k-points) to 49 s (bands at 320 k-points) on 16 vCPUs (AMD EPYC), summing to 2.6 min.", "BoltzTraP2, band interpolation and Boltzmann transport, 3 runs (12 atoms, 4 bands): from 2 s (168 irreducible k-points) to 3 s (69 irreducible k-points) on 4 vCPUs (Intel Xeon), summing to 7 s.", "Together these used 42 vCPU-minutes."]}}